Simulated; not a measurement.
{"material": "Tm on In₂AsP(001)", "family": "semiconductors under one contact", "design": {"semiconductor": "In2AsP", "face": "(001)", "contact": "Tm"}, "name": "Tm on In₂AsP(001)", "semiconductor": "In2AsP", "semiconductor_face": "(001)", "contact": "Tm", "contact_structure": "hcp", "contact_space_group": "P6_3/mmc", "spin": "none, so any magnetic order is left out", "terminating_element": null, "segregated_element": null, "method": "Periodic cells of alternating semiconductor and contact, each with two interfaces and its own orientation of the contact, which takes the strain. The learned potential PET-MAD chose each cell's endings and arrangement. Our DFT code then relaxed all but the semiconductor's middle in r²SCAN (PAW, 480 eV). A barrier joins r²SCAN's Fermi level to the bulk's HSE06 band edges through the electrostatic potential in that middle, with spin–orbit coupling in the valence edge. It and the interface energy are means of the cell's two interfaces. The interface energy is against the bulk semiconductor and the strained contact, whose strain energy is the learned potential's, at the chemical potentials given, which are in the middle of any range that is left free, and against the pure element for any added atoms. That with no reservoir has each cell at the potentials that favour it least, of those that the two crystals allow with the difference between the two mixed elements held as given. A relaxation has settled once its forces are under 0.12 eV/Å and the next step promises under 0.03 eV, or once they are under 0.35 eV/Å and two steps have gained under 0.03 eV.", "check_against_measurements": {"summary": "The calculated electron barriers were compared with 84 published values, for cleanly laid metals and a few silicides on 16 semiconductors, and their difference between two semiconductors under one contact was 0.42 eV off (root mean square), or 0.38 eV without two partly finished cases. Diamond, SiC, GaN and ZnO were then set aside, as their barriers had been 0.6 to 1.2 eV off in separate checks of changing the contact, and on the other eleven it was 0.30 eV off, against 0.58 eV for predicting none, with barriers that were 0.16 eV too low on average, and nearly 0.4 eV on ZnS, ZnTe and CdTe. The difference between two contacts on one III–V crystal was worse than predicting none, and so was that between two nitrides or other such compounds on Si or Ge. On Ge, counting a later comparison, six of the seven contacts that were calculated under 0.35 eV measure 0.49 to 0.60. The ordered alloys, InAs, GaSb, AlSb, AlP, BP, BAs, BeTe, CdSe, the polar faces of CdS, compound contacts on any of these but Si and Ge, hole barriers, interface energies and the effect of changing the face are unchecked.", "properties": {"electron barrier": {"bar": "missed, with an error in a change of 0.42 eV, against a bar of 0.40 and 1.50 for predicting no change, once two partly finished cases are counted", "least_change_taken_as_resolved": "0.45 eV"}}, "failed": {"a barrier's change between two contacts on one III–V crystal": "an error in a change of 0.22 eV, against a bar of 0.40 and 0.17 for predicting no change", "a barrier's change between two nitrides or other such compounds on Si or Ge": "an error in a change of 0.36 eV, against a bar of 0.40 and 0.26 for predicting no change"}}, "known_limit": "Where our DFT code holds a lanthanide's 4f shell in the core, it uses pslibrary's PAW files with an added f projector. That projector was set by agreement with VASP, so a repeat in VASP isn't wholly independent.", "notes": ["arsenic's chemical potential is against its layers as r²SCAN relaxed them, which lie much further apart than in grey arsenic", "the 4f electrons of Tm are held in the core, as for a trivalent atom", "every interface is clean and at 0 K; the search lets the outer 3 to 4 Å of each crystal mix, which for a reactive metal can take up most or all of the contact, as that may be only 11 Å thick", "the search is short and can miss the lowest arrangement, and the barriers have no image lowering or band bending", "the k-mesh is shifted to leave out the zone's centre, so states at a band's very edge aren't sampled; a negative barrier means that the Fermi level lies in the band, and its size is rough", "VASP supplied the band edges' small steps from the k-mesh to the true extrema, and the spin–orbit shift", "the learned potential was given Y in place of Tm", "the two mixed elements' chemical potentials differ as the energies of formation of InAs and InP do, or as nearly as the contact allows", "In₂AsP is an ordered crystal, which stands for the alloy with equal parts"], "caution": "Some of these results are doubtful; see the notes after them.", "electron_barrier_eV": -0.26, "hole_barrier_eV": 1.01, "hse06_band_gap_eV": 0.75, "interface_energy_J_per_m2": -2.81, "interface_energy_with_no_reservoir_J_per_m2": -2.53, "values_are": "means over the cells", "cells_without_a_result": 0, "barrier_standard_error_eV": 0.17, "barrier_standard_error_is": "from the difference between a cell's two interfaces", "chemical_potentials_against_the_elements_eV": {"In": -0.37, "As": -0.39, "P": -0.37, "Tm": 0.0}, "cells": [{"contact_face": "(0001)", "contact_strains_percent": [1.3, -2.6], "area_angstrom2": 54.1, "formula": "As17In27P15Tm26", "electron_barrier_eV": -0.26, "hole_barrier_eV": 1.01, "interface_energy_J_per_m2": -2.81, "rough_electron_barriers_at_the_semiconductors_upper_and_lower_faces_from_the_field_in_its_middle_eV": [-0.09, -0.44], "k_mesh": [6, 4, 1], "largest_force_eV_per_angstrom": 0.073, "relaxation_settled": true, "thickest_mixed_layer_angstrom": 4.8, "contact_atoms": 26, "contact_atoms_over_3.6_angstrom_from_the_semiconductors": 5, "structure_from_the_learned_potential": {"lattice_angstrom": [[4.247, 4.248, 0.0], [-8.495, 4.248, 0.0], [-4.271, 1.362, 43.125]], "species": ["Tm", "Tm", "Tm", "Tm", "Tm", "P", "P", "P", "Tm", "Tm", "Tm", "As", "In", "In", "In", "Tm", "Tm", "As", "As", "As", "In", "In", "In", "P", "P", "P", "In", "In", "In", "As", "As", "As", "In", "In", "In", "P", "P", "P", "In", "In", "In", "As", "As", "As", "In", "In", "In", "P", "P", "P", "In", "In", "In", "As", "As", "As", "In", "In", "In", "P", "P", "P", "In", "In", "In", "As", "Tm", "Tm", "Tm", "Tm", "Tm", "Tm", "As", "As", "As", "Tm", "Tm", "Tm", "Tm", "Tm", "Tm", "Tm", "Tm", "Tm", "Tm"], "cartesian_positions_angstrom": [[-5.423, 5.086, -18.685], [0.482, 3.565, -18.598], [4.011, 4.226, -18.584], [-2.647, 2.48, -18.473], [-2.063, 6.058, -18.387], [-1.685, 4.111, -16.478], [2.072, 4.437, -16.503], [-6.705, 3.987, -16.486], [-0.119, 1.929, -15.583], [-4.558, 6.498, -15.438], [-0.007, 6.284, -15.403], [-4.201, 4.313, -13.659], [-7.003, 4.373, -13.43], [1.95, 4.16, -13.454], [-1.384, 3.865, -13.367], [-4.14, 2.275, -11.637], [-4.34, 6.304, -11.597], [-2.166, 4.393, -10.648], [-6.293, 4.131, -10.633], [2.166, 4.257, -10.672], [-2.121, 6.389, -8.842], [-6.466, 6.387, -9.007], [-2.035, 2.156, -9.008], [-4.247, 2.124, -7.501], [-4.247, 6.372, -7.501], [0.0, 2.124, -7.501], [-4.247, 4.248, -6.048], [0.0, 0.0, -6.048], [0.0, 4.248, -6.048], [-6.371, 4.248, -4.501], [2.124, 4.248, -4.501], [-2.124, 4.248, -4.501], [-2.124, 6.372, -2.952], [-6.371, 6.372, -2.952], [-2.124, 2.124, -2.952], [-4.247, 2.124, -1.5], [-4.247, 6.372, -1.5], [0.0, 2.124, -1.5], [-4.247, 4.248, -0.047], [0.0, 0.0, -0.047], [0.0, 4.248, -0.047], [-6.371, 4.248, 1.5], [2.124, 4.248, 1.5], [-2.124, 4.248, 1.5], [-2.124, 6.372, 3.048], [-6.371, 6.372, 3.048], [-2.124, 2.124, 3.048], [-4.247, 2.124, 4.501], [-4.247, 6.372, 4.501], [0.0, 2.124, 4.501], [-4.247, 4.248, 5.954], [0.0, 0.0, 5.954], [0.0, 4.248, 5.954], [-6.371, 4.248, 7.501], [2.124, 4.248, 7.501], [-2.124, 4.248, 7.501], [-2.121, 6.41, 9.012], [-6.456, 6.387, 9.116], [-2.077, 2.073, 9.04], [-0.002, 6.074, 10.463], [-4.255, 6.705, 10.518], [-0.107, 2.098, 10.754], [-3.86, 4.26, 10.984], [-1.056, 4.153, 12.267], [3.208, 4.403, 12.465], [-5.471, 4.22, 13.156], [1.224, 2.12, 13.249], [-3.222, 6.346, 13.285], [-3.402, 2.207, 13.283], [3.186, 4.334, 15.558], [-1.031, 4.204, 15.579], [-5.307, 4.259, 15.857], [-3.155, 2.187, 16.18], [1.003, 2.09, 16.207], [-3.169, 6.388, 16.234], [-1.125, 2.222, 18.568], [-7.254, 4.014, 18.664], [-0.32, 5.751, 18.678], [2.24, 3.0, 18.719], [-3.573, 4.798, 18.734], [0.821, 1.655, 21.646], [-4.304, 6.78, 21.636], [-1.761, 4.194, 21.594], [1.642, 5.053, 21.544], [-5.168, 3.356, 21.582]]}, "structure_relaxed_in_r2scan": {"lattice_angstrom": [[4.247, 4.248, 0.0], [-8.495, 4.248, 0.0], [-4.289, 1.344, 42.638]], "species": ["Tm", "Tm", "Tm", "Tm", "Tm", "P", "P", "P", "Tm", "Tm", "Tm", "As", "In", "In", "In", "Tm", "Tm", "As", "As", "As", "In", "In", "In", "P", "P", "P", "In", "In", "In", "As", "As", "As", "In", "In", "In", "P", "P", "P", "In", "In", "In", "As", "As", "As", "In", "In", "In", "P", "P", "P", "In", "In", "In", "As", "As", "As", "In", "In", "In", "P", "P", "P", "In", "In", "In", "As", "Tm", "Tm", "Tm", "Tm", "Tm", "Tm", "As", "As", "As", "Tm", "Tm", "Tm", "Tm", "Tm", "Tm", "Tm", "Tm", "Tm", "Tm"], "cartesian_positions_angstrom": [[-5.435, 5.069, -18.491], [0.541, 3.597, -18.448], [3.966, 4.216, -18.43], [-2.645, 2.558, -18.354], [-2.096, 6.054, -18.216], [-1.527, 4.099, -16.414], [2.088, 4.597, -16.412], [-6.829, 3.971, -16.428], [-0.14, 1.936, -15.427], [-4.711, 6.629, -15.352], [0.012, 6.291, -15.355], [-4.238, 4.399, -13.722], [-6.913, 3.941, -13.517], [1.794, 4.037, -13.391], [-1.423, 4.069, -13.364], [-4.17, 2.412, -11.698], [-4.313, 6.252, -11.605], [-2.198, 4.374, -10.636], [-6.296, 4.141, -10.652], [2.245, 4.257, -10.68], [-2.117, 6.409, -8.872], [-6.458, 6.394, -9.029], [-2.055, 2.139, -9.02], [-4.247, 2.124, -7.501], [-4.247, 6.372, -7.501], [0.0, 2.124, -7.501], [-4.247, 4.248, -6.048], [0.0, 0.0, -6.048], [0.0, 4.248, -6.048], [-6.371, 4.248, -4.501], [2.124, 4.248, -4.501], [-2.124, 4.248, -4.501], [-2.124, 6.372, -2.952], [-6.371, 6.372, -2.952], [-2.124, 2.124, -2.952], [-4.247, 2.124, -1.5], [-4.247, 6.372, -1.5], [0.0, 2.124, -1.5], [-4.247, 4.248, -0.047], [0.0, 0.0, -0.047], [0.0, 4.248, -0.047], [-6.371, 4.248, 1.5], [2.124, 4.248, 1.5], [-2.124, 4.248, 1.5], [-2.124, 6.372, 3.048], [-6.371, 6.372, 3.048], [-2.124, 2.124, 3.048], [-4.247, 2.124, 4.501], [-4.247, 6.372, 4.501], [0.0, 2.124, 4.501], [-4.247, 4.248, 5.954], [0.0, 0.0, 5.954], [0.0, 4.248, 5.954], [-6.371, 4.248, 7.501], [2.124, 4.248, 7.501], [-2.124, 4.248, 7.501], [-2.096, 6.407, 9.042], [-6.444, 6.39, 9.149], [-2.077, 2.073, 9.072], [0.009, 6.064, 10.478], [-4.223, 6.654, 10.526], [-0.092, 2.121, 10.777], [-3.826, 4.231, 11.053], [-1.213, 4.024, 12.472], [3.103, 4.501, 12.484], [-5.551, 4.237, 13.178], [1.164, 2.132, 13.252], [-3.318, 6.427, 13.278], [-3.627, 2.145, 13.326], [3.136, 4.381, 15.524], [-1.081, 4.204, 15.599], [-5.344, 4.308, 15.845], [-3.211, 2.221, 16.164], [0.949, 2.085, 16.174], [-3.284, 6.424, 16.188], [-1.147, 2.216, 18.48], [-7.272, 4.014, 18.561], [-0.326, 5.718, 18.644], [2.281, 2.988, 18.58], [-3.616, 4.796, 18.659], [0.853, 1.735, 21.395], [-4.252, 6.828, 21.395], [-1.727, 4.22, 21.388], [1.677, 5.09, 21.304], [-5.138, 3.398, 21.376]]}}], "notes_on_the_results": {"notes": ["in cell 1 the two interfaces together are rich in the semiconductor's anions, as the search could choose among a face's endings and add atoms; a real contact with fewer to draw on could have another barrier", "at electron barriers under 0.10 eV the Fermi level is inside r²SCAN's own conduction band, whose electrons may hold the barrier up", "in its cell the two crystals have mixed, so the interface isn't abrupt: the barrier there is that of the mixed layer found, and not of the contact's own crystal and face, and the interface energy includes the heat of that reaction, as far as this thin cell and short search let it go", "the search could add or remove atoms at the chemical potentials given, as if from a reservoir, and the interface energy includes what that gained; had the two crystals been their only source, with pure elements left over or the alloy's proportions shifted, the same cells would give −2.53 J/m², or less if those elements reacted in turn", "the learned potential has this contact's own cell up to 4% from r²SCAN's, so its choice of cells, and the strain energy that the interface energy rests on, are less sure", "along (001) this ordered alloy is a stack of pure planes, and the search tried only three of each face's four endings, so which parent compound's layer meets the contact, and a surplus of up to a plane, may come from that limit or from only a slight preference"]}, "run_times": ["structure search with the learned potential PET-MAD (85 atoms): 299 s on 16 vCPUs (Intel Xeon).", "r²SCAN relaxation in our DFT code (85 atoms): 164 s on 16 vCPUs (AMD EPYC).", "r²SCAN single point in our DFT code (85 atoms): 785 s on 16 vCPUs (AMD EPYC)."]}